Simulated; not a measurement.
{"formula": "C18H32CuN2O8P2", "space_group": "P-1", "property": "magnetic ground state among collinear orders", "method": {"name": "r²SCAN+rVV10", "program": "dft", "known_error": "On insulators without a U in our tests, it told rightly whether a magnet has a net moment or is an antiferromagnet in 124 of 135, missed measured ordered moments by 0.4 μB on average, and gave an order to 9 of 22 that really have none. Its competing phases and elements may have used one too. Put on one zero, their energies agreed within 0.13 meV per atom in nine of ten, but about one magnetic run in fifty ended in another state."}, "notes": ["The moments are spins alone, and a site's is that within a sphere whose radius is about 0.4 of its atom's shortest bond.", "A label such as O2 counts that element's sites, in the structure's order.", "r²SCAN binds monovalent Cu in oxides too weakly against divalent Cu and the metal, by about 0.1 eV for each Cu atom in our test against measurement. So it makes Cu₂O unstable against CuO and Cu, though the real one is stable.", "Without a U, the gap in r²SCAN+rVV10 of a compound with moments on an open d shell can be several times too narrow."], "caution": "Some of these results are doubtful; see the notes after them.", "structure": {"cell": {"a": 6.625, "b": 9.015, "c": 9.696, "alpha": 79.07, "beta": 83.19, "gamma": 74.16}, "sites": [["N", "2i", 0.1881, 0.9877, 0.8234], ["H", "2i", 0.0251, 0.0739, 0.2769], ["H", "2i", 0.017, 0.493, 0.8003], ["H", "2i", 0.0305, 0.4927, 0.6172], ["H", "2i", 0.0076, 0.2834, 0.0528], ["H", "2i", 0.0858, 0.3136, 0.7353], ["H", "2i", 0.1809, 0.9335, 0.4931], ["H", "2i", 0.1759, 0.7538, 0.3913], ["H", "2i", 0.2472, 0.2473, 0.0105], ["H", "2i", 0.2713, 0.5676, 0.493], ["H", "2i", 0.3324, 0.3303, 0.3896], ["H", "2i", 0.3559, 0.3347, 0.2056], ["H", "2i", 0.3506, 0.9465, 0.3065], ["H", "2i", 0.3597, 0.4612, 0.9375], ["H", "2i", 0.4247, 0.0429, 0.9078], ["H", "2i", 0.448, 0.6568, 0.3787], ["H", "2i", 0.452, 0.6148, 0.7128], ["Cu", "1a", 0, 0, 0], ["C", "2i", 0.0144, 0.5669, 0.2795], ["C", "2i", 0.1237, 0.9571, 0.7086], ["C", "2i", 0.248, 0.5632, 0.273], ["C", "2i", 0.2414, 0.9611, 0.581], ["C", "2i", 0.2889, 0.6404, 0.3908], ["C", "2i", 0.3803, 0.3935, 0.2885], ["C", "2i", 0.3753, 0.0196, 0.8137], ["C", "2i", 0.4358, 0.9973, 0.5678], ["C", "2i", 0.4981, 0.9744, 0.3103], ["P", "2i", 0.315, 0.6735, 0.1038], ["O", "2i", 0.1403, 0.2024, 0.0669], ["O", "2i", 0.2231, 0.8466, 0.1079], ["O", "2i", 0.2473, 0.6123, 0.9861], ["O", "2i", 0.4367, 0.3554, 0.9074]], "relaxed_in": "r²SCAN+rVV10", "starting_structure": "a measured one from the Crystallography Open Database"}, "values": {"magnetic_order": "ferromagnetic", "kind_of_order_is_decided_in_this_method": false, "net_moment_μB_per_formula_unit": 1.0, "magnetisation_T": 0.021, "site_moments_μB": {"N": 0.05, "Cu": 0.7, "O2": 0.05}, "list_of_orders": [{"order": "spins opposed in none of the Cu–Cu pairs at 6.62 Å, all at 9.02 Å and all at 9.70 Å", "energy_meV_per_magnetic_atom": -0.2}, {"order": "spins opposed in all of the Cu–Cu pairs at 6.62 Å, none at 9.02 Å and none at 9.70 Å", "energy_meV_per_magnetic_atom": -0.2}, {"order": "spins opposed in none of the Cu–Cu pairs at 6.62 Å, none at 9.02 Å and all at 9.70 Å", "energy_meV_per_magnetic_atom": -0.2}, {"order": "spins opposed in all of the Cu–Cu pairs at 6.62 Å, all at 9.02 Å and none at 9.70 Å", "energy_meV_per_magnetic_atom": -0.2}, {"order": "parallel spins", "energy_meV_per_magnetic_atom": 0}]}, "ground_state": {"method": "r²SCAN+rVV10", "program": "dft", "energy_above_hull_meV_per_atom": 127}, "notes_on_the_results": {"notes": ["By their coarse meshes of k-points, the list's energies can be several meV off.", "The lowest orders that were compared lie within 1 meV per magnetic atom of each other, so in this method the crystal would order only below about 10 K, if at all, unless other pairs of spins couple more strongly.", "Its volume ends 5% smaller than in the measured structure from which it began. The calculation leaves out thermal and zero-point expansion.", "The magnetic order is undecided, since the lowest states are too close to rank with confidence. One of them has opposed spins and no net moment, and the values are for another.", "No state is clearly lower than this one, of those found from nine collinear starts. The list's distances and energies, per Cu, are from rougher runs with fewer k-points, on the structure relaxed from parallel spins. With the full k-points, and relaxed only where that promised a gain, the best other state lies 0.2 meV per Cu lower. That is so slight that parallel spins are shown by convention. The list leaves out further states, from 0.0 up."]}}